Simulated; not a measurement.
{"formula": "Ba2Sr3In2", "space_group": "C2/m", "property": "plasma frequency and Fermi velocity", "method": {"name": "r²SCAN", "program": "The DFT code and BoltzTraP2 26.3.1", "known_error": "In our tests on 28 metals, its plasma frequencies missed the measured ones by 13% in the median and were mostly too high, most of all in the magnets Fe and FeSn, at 1.7 and 2.6 times the measured."}, "notes": ["BoltzTraP2 interpolated the bands from 1502 irreducible k-points. The sums over the Fermi surface are at 300 K, without spin–orbit coupling. The plasma frequency is Drude's, unscreened. All electrons are taken to have one mean free path λ, which isn't calculated. Correlations that make electrons heavier are left out.", "These are the figures of the magnetic order that is given, and can change much with that order."], "caution": "The crystal's structure or ground state is in some doubt; see the notes after the results.", "structure": {"cell": {"a": 11.877, "b": 5.665, "c": 9.868, "beta": 109.3}, "sites": [["Ba", "4i", 0.3693, 0, 0.1942], ["Sr", "2a", 0, 0, 0], ["Sr", "4i", 0.1363, 0, 0.4229], ["In", "4i", 0.3183, 0, 0.7858]], "relaxed_in": "r²SCAN", "starting_structure": "a calculated one from the Alexandria database"}, "values": {"plasma_frequency_eV": 1.15, "rms_fermi_velocity_1e5_m_per_s": 2.31, "resistivity_times_mean_free_path_1e-16_ohm_m2": 95.7, "lowest_plasma_frequency_eV": 1.02, "highest_plasma_frequency_eV": 1.23, "resistivity_times_mean_free_path_along_best_axis_1e-16_ohm_m2": 83.3, "resistivity_times_mean_free_path_along_worst_axis_1e-16_ohm_m2": 108, "spin_polarisation_of_current_percent": 68}, "ground_state": {"method": "r²SCAN", "program": "dft", "energy_above_hull_meV_per_atom": 48, "magnetic_order": "ferrimagnetic"}, "notes_on_the_results": {"notes": ["The plasma frequency is 1.23 eV at 11° from c, 1.19 along b and 1.02 at 11° from the normal to the bc plane, with a root mean square of 1.15.", "The resistivity times λ is 83.3 × 10⁻¹⁶ Ω m² at 19° from c, 98.8 along b and 108 at 19° from the normal to the bc plane, with a harmonic mean of 95.7.", "The mean plasma frequency is 1.05 eV for the spin of the positive moments and 0.46 eV for the spin of the negative moments, which add in squares. In these sums the two spins have 0.39 and 0.04 states per eV and atom, with root-mean-square velocities of 2.21 and 3.20 × 10⁵ m/s. With one relaxation time, the current's spin polarisation is 68%, in favour of the spin of the positive moments.", "The remaining notes are on the crystal's structure and ground state.", "DFT often gives a metal weak moments that the real one lacks, so this one's may not be real."]}, "run_times": {"this_property": ["r²SCAN single point with band energies, 7 runs (7 atoms, 324 k-points, spin-polarised): from 33 s (bands at 69 k-points) to 74 s (bands at 1,502 k-points) on 16 vCPUs (AMD EPYC), summing to 5.5 min.", "BoltzTraP2, band interpolation and Boltzmann transport, 4 runs (7 atoms): from 3 s (10 bands, 69 irreducible k-points) to 13 s (11 bands, 1,502 irreducible k-points) on 4 vCPUs (AMD EPYC), summing to 22 s.", "Together these used 89 vCPU-minutes."]}}